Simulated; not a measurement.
{"formula": "SrCaMg2Au4", "space_group": "R-3m", "property": "relaxed structure and formation energy", "method": {"name": "r²SCAN", "program": "dft", "known_error": "On alloys and other crystals with few anions or none in our tests, it missed measured formation enthalpies by 0.05 eV per atom and volumes by 1.5% on average. Its competing phases and elements may have used any of our builds. Put on one zero, their energies agreed within 0.13 meV per atom in nine of ten, but about one magnetic run in fifty ended in another state."}, "notes": ["A learned potential took the relaxation's first steps, and DFT finished it. No distortion of lower symmetry was looked for, except any that an order of spins or orbitals brings, so the crystal may be unstable against one.", "The values with spin–orbit coupling rest on a further run, with no atom moved. All the others leave it out.", "The hull is built from a list of measured and predicted phases of these elements, in the same method. Most of those were relaxed by a learned potential and then loosely by DFT, which in a few left the potential's cell as it was.", "In our tests the cohesive energies of 22 transition metals missed by 0.4 eV per atom on average, and a compound carries its elements' errors in proportion.", "The states at the Fermi level are averaged over about 0.1 eV.", "A label such as Au1 counts that element's sites, in the structure's order.", "The formation energy is relative to fcc Sr (ferromagnetic in r²SCAN, unlike the real metal; the moments lower that metal by about 8 meV per Sr atom), fcc Ca, hcp Mg and fcc Au.", "Our list of phases has no other structure of this formula, so none was compared."], "values": {"formation_energy_eV_per_atom": -0.7, "energy_above_hull_meV_per_atom": 29, "cohesive_energy_eV_per_atom": 3.32, "band_gap_eV": 0.0, "states_at_fermi_level_per_eV_per_atom": 0.42, "unenhanced_sommerfeld_coefficient_mJ_per_K2_per_mol_of_atoms": 0.99, "density_g_per_cm3": 8.51, "volume_Å3_per_atom": 23.51, "magnetic_order": "none", "formation_energy_with_spin_orbit_eV_per_atom": -0.704, "band_gap_with_spin_orbit_eV": 0.0, "states_at_fermi_level_with_spin_orbit_per_eV_per_atom": 0.46, "dimensions_of_bonding": 3, "is_polar": false, "nearest_neighbours_Å": {"Mg–Au": 2.76, "Ca–Au": 3.02, "Sr–Au": 3.26}, "neighbours": {"Sr": "8 Au (2 at 3.26 and 6 at 3.34 Å) and 6 Mg at 3.77 Å", "Ca": "8 Au (2 at 3.02 and 6 at 3.21 Å) and 6 Mg at 3.57 Å", "Mg": "6 Au (3 at 2.76 and 3 at 2.77 Å), 3 Ca at 3.57 Å and 3 Sr at 3.77 Å", "Au1": "3 Mg at 2.76 Å, 3 Au at 2.98 Å, 3 Ca at 3.21 Å and 1 Sr at 3.26 Å", "Au2": "3 Mg at 2.77 Å, 3 Au at 2.98 Å, 1 Ca at 3.02 Å and 3 Sr at 3.34 Å"}, "lowest_mixture_of_other_formulas": [{"formula": "SrMgAu2", "space_group": "Pnma", "share_of_atoms": 0.5, "formation_energy_eV_per_atom": -0.725, "structure_is_by_analogy": true}, {"formula": "MgAu", "space_group": "Pm-3m", "share_of_atoms": 0.25, "formation_energy_eV_per_atom": -0.61, "structure_is_from": "the Materials Project"}, {"formula": "CaAu", "space_group": "P2_1/m", "share_of_atoms": 0.25, "formation_energy_eV_per_atom": -0.853, "structure_is_by_analogy": true}], "energy_above_that_mixture_meV_per_atom": 29}, "structure": {"cell": {"a": 4.66, "c": 30.007}, "sites": [["Sr", "3a", 0, 0, 0], ["Ca", "3b", 0, 0, 0.5], ["Mg", "6c", 0, 0, 0.2451], ["Au", "6c", 0, 0, 0.1085], ["Au", "6c", 0, 0, 0.3993]], "relaxed_in": "r²SCAN", "before_relaxation": {"source": "a calculated one from the Alexandria database", "space_group": "R-3m", "cell": {"a": 4.712, "c": 29.845}, "sites": [["Sr", "3a", 0, 0, 0], ["Ca", "3b", 0, 0, 0.5], ["Mg", "6c", 0, 0, 0.2445], ["Au", "6c", 0, 0, 0.1103], ["Au", "6c", 0, 0, 0.3981]]}}, "notes_on_the_results": {"notes": ["No lower state came from starting with parallel spins."]}, "run_times": {"relaxation_and_ground_state": ["The learned potential PET-MAD, first guess at the structure, which DFT may not use (8 atoms): 11 s on 4 vCPUs (AMD EPYC).", "r²SCAN single point, 5 runs (8 atoms): from 8 s (242 k-points, light settings) to 14 s (578 k-points) on 4 vCPUs (AMD EPYC), summing to 57 s.", "r²SCAN relaxation, 2 runs (8 atoms): 10 s (256 k-points, 5 steps) and 13 s (578 k-points, 4 steps) on 16 vCPUs (AMD EPYC).", "r²SCAN single point with band energies (8 atoms, 338 k-points, bands at 154 k-points): 10 s on 16 vCPUs (AMD EPYC).", "r²SCAN single point with density of states (8 atoms, 100 k-points, 800-point k-mesh for the density of states): 17 s on 4 vCPUs (AMD EPYC).", "r²SCAN+SOC single point with density of states (8 atoms, 100 k-points, 800-point k-mesh for the density of states): 16 s on 16 vCPUs (AMD EPYC).", "Together these used 19 vCPU-minutes."]}}